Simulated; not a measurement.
{"formula": "C14H26CuO20S2", "space_group": "P-1", "property": "Bader charges", "method": {"name": "r²SCAN+rVV10, with Bader's analysis of the density", "program": "our DFT code", "known_error": "In our tests on over 100 crystals, our DFT code's and VASP's mean charges of an element differed by 0.01 e in the median, and by about 0.3 e at most, in perchlorates, where our DFT code's match a calculation with all the electrons."}, "notes": ["Sites are numbered by element in the order of the structure's list, and are given only where an element's atoms differ by 0.05 e or more.", "A Bader charge is not an oxidation state: in a salt it's usually smaller, and in an alloy it also counts how the atoms share the space.", "Our own script averages the atoms' charges, and gives any maximum of the density on a bond between two like atoms of a non-metal or metalloid to those atoms.", "The remaining notes are on the crystal's structure and ground state.", "r²SCAN binds monovalent Cu in oxides too weakly against divalent Cu and the metal, by about 0.1 eV for each Cu atom in our test against measurement. So it makes Cu₂O unstable against CuO and Cu, though the real one is stable.", "Without a U, the gap in r²SCAN+rVV10 of a compound with moments on an open d shell can be several times too narrow.", "r²SCAN+rVV10 can choose the wrong magnetic order, or give one to a crystal that really has none."], "caution": "The crystal's structure or ground state is in some doubt; see the notes after the results.", "values": {"mean_charges_e": {"Cu": 1.32, "H": 0.52, "C": 0.3, "O": -1.28, "S": 3.35}, "charges_of_unlike_sites_e": {"H1": 0.64, "H2": 0.63, "H3": 0.11, "H4": 0.65, "H5": 0.64, "H6": 0.09, "H7": 0.64, "H8": 0.64, "H9": 0.65, "H10": 0.12, "H11": 0.63, "H12": 0.66, "H13": 0.67, "C1": 0.01, "C2": 0.62, "C3": -0.01, "C4": 0.0, "C5": -0.19, "C6": 1.64, "C7": 0.0, "O1": -1.23, "O2": -1.2, "O3": -1.25, "O4": -1.4, "O5": -1.25, "O6": -1.24, "O7": -1.41, "O8": -1.22, "O9": -1.25, "O10": -1.4}, "mean_basin_volumes_Å3": {"Cu": 9.5, "H": 2.7, "C": 9.1, "O": 17.3, "S": 5.2}}, "structure": {"cell": {"a": 6.717, "b": 6.867, "c": 13.258, "alpha": 91.98, "beta": 89.48, "gamma": 110.57}, "sites": [["Cu", "1a", 0, 0, 0], ["H", "2i", 0.0506, 0.3093, 0.1207], ["H", "2i", 0.0639, 0.2691, 0.8382], ["H", "2i", 0.141, 0.0668, 0.433], ["H", "2i", 0.1847, 0.7684, 0.9213], ["H", "2i", 0.1907, 0.3417, 0.6673], ["H", "2i", 0.2059, 0.2532, 0.2736], ["H", "2i", 0.2744, 0.2251, 0.8444], ["H", "2i", 0.2578, -0.009, 0.1366], ["H", "2i", 0.3123, 0.523, 0.921], ["H", "2i", 0.3443, 0.8345, 0.4397], ["H", "2i", 0.3405, 0.6309, 0.0274], ["H", "2i", 0.3644, 0.9563, 0.6835], ["H", "2i", 0.4029, 0.1661, 0.0622], ["C", "2i", 0.1876, 0.2345, 0.434], ["C", "2i", 0.2078, 0.3443, 0.5266], ["C", "2i", 0.2226, 0.3393, 0.3449], ["C", "2i", 0.2657, 0.5632, 0.5284], ["C", "2i", 0.2783, 0.5558, 0.3469], ["C", "2i", 0.2893, 0.6777, 0.6258], ["C", "2i", 0.2998, 0.6669, 0.4378], ["O", "2i", 0.0679, 0.8159, 0.9004], ["O", "2i", 0.1702, 0.2379, 0.6108], ["O", "2i", 0.1772, 0.2739, 0.885], ["O", "2i", 0.1763, 0.8135, 0.2376], ["O", "2i", 0.2707, 0.0416, 0.068], ["O", "2i", 0.2591, 0.5917, 0.7076], ["O", "2i", 0.271, 0.5363, 0.1513], ["O", "2i", 0.3465, 0.8808, 0.6174], ["O", "2i", 0.3634, 0.6618, 0.9558], ["O", "2i", 0.4585, 0.1655, 0.7693], ["S", "2i", 0.3188, 0.6927, 0.2345]], "relaxed_in": "r²SCAN+rVV10", "starting_structure": "a measured one from the Crystallography Open Database"}, "ground_state": {"method": "r²SCAN+rVV10", "program": "our DFT code", "energy_above_hull_meV_per_atom": 116, "magnetic_order": "ferromagnetic", "kind_of_order_is_decided_in_this_method": false}, "notes_on_the_results": {"notes": ["The remaining notes are on the crystal's structure and ground state.", "Its volume ends 6% smaller than in the measured structure from which it began. The calculation leaves out thermal and zero-point expansion.", "The magnetic order is undecided, since the lowest states are too close to rank with confidence."]}, "run_times": {"this_property": ["Our DFT code, r²SCAN+rVV10 single point with Bader charges (63 atoms, 80 k-points, spin-polarised): 2.6 min on 16 vCPUs (Intel Xeon)."]}}